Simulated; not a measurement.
{"formula": "Sc5Zr", "space_group": "P-62m", "property": "Bader charges", "method": {"name": "r²SCAN, with Bader's analysis of an all-electron density by linearised augmented plane waves (LAPW), on the structure that was relaxed by PAW", "program": "The DFT code, after a first analysis in the DFT code", "known_error": "LAPW is used since a first analysis by PAW showed a very flat density between the atoms. There a small change of the density can create, remove or multiply the electrons outside the atoms, and the DFT code warns that even a small error or strain can change an atom's charge by over 1 e. We give no figure for LAPW's own error, and these values are for one functional, one volume and one k-mesh, and for its default basis. A larger basis can still change or remove a faint maximum."}, "notes": ["Sites are numbered by element in the order of the structure's list, and are given only where an element's atoms differ by 0.05 e or more.", "A Bader charge is not an oxidation state: in a salt it's usually smaller, and in an alloy it also counts how the atoms share the space.", "Our own script averages the atoms' charges, and gives any maximum of the density on a bond between two like atoms of a non-metal or metalloid to those atoms.", "Electrons between the atoms, as in an electride, count as an atom's unless the density has a maximum there.", "The remaining notes are on the crystal's structure and ground state.", "r²SCAN can give a metal moments that are too large, or that the real one lacks, and can choose the wrong order."], "caution": "The crystal's structure or ground state is in some doubt; see the notes after the results.", "structure": {"cell": {"a": 5.707, "c": 5.208}, "sites": [["Sc", "2c", "1/3", "2/3", 0], ["Sc", "3g", 0.3262, 0, 0.5], ["Zr", "1a", 0, 0, 0]], "relaxed_in": "r²SCAN", "starting_structure": "a calculated one from the Alexandria database"}, "values": {"mean_charges_e": {"Sc": 0.71, "Zr": -3.29}, "charges_of_unlike_sites_e": {"Sc1": 0.9, "Sc2": 0.59}, "mean_basin_volumes_Å3": {"Sc": 18.6, "Zr": 51.8}, "electrons_outside_the_atoms_per_formula_unit": 0.27}, "ground_state": {"method": "r²SCAN", "program": "dft", "energy_above_hull_meV_per_atom": 20, "magnetic_order": "ferrimagnetic", "kind_of_order_is_decided_in_this_method": false}, "notes_on_the_results": {"notes": ["The density has maxima away from the nuclei, whose 0.27 electrons per formula unit belong to no atom.", "Those maxima are faint: on the way to a nearby nucleus the density falls by at most 0.35%. The charges of a formula unit's atoms add up to the electrons outside the atoms, and so depend on them too.", "No other run in this record confirms LAPW's figures.", "The LAPW run was spin-polarised, and its cell of 12 atoms ended with an absolute magnetisation of 4.62 μB, for the first analysis's 4.55.", "The remaining notes are on the crystal's structure and ground state.", "Another structure of this formula, one from Alexandria in space group Cm, lies 11 meV per atom below the crystal.", "The magnetic order is undecided, since the lowest states are too close to rank with confidence."]}, "run_times": {"this_property": ["r²SCAN single point with Bader charges (12 atoms, 405 k-points, spin-polarised): 62 s on 16 vCPUs (AMD EPYC).", "r²SCAN all-electron LAPW single point with Bader charges (12 atoms, 405 k-points, spin-polarised): 9.6 min on 4 vCPUs (Intel Xeon).", "Together these used 55 vCPU-minutes."]}}